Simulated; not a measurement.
{"formula": "Ca2HgSn", "space_group": "Fm-3m", "property": "relaxed structure and formation energy", "method": {"name": "r²SCAN", "program": "our DFT code", "known_error": "On alloys and other crystals with few anions or none in our tests, it missed measured formation enthalpies by 0.05 eV per atom and volumes by 1.5% on average. Its competing phases and elements may have used any of our builds. Put on one zero, their energies agreed within 0.13 meV per atom in nine of ten, but about one magnetic run in fifty ended in another state."}, "notes": ["A learned potential took the relaxation's first steps, and DFT finished it. No distortion of lower symmetry was looked for, except any that an order of spins or orbitals brings, so the crystal may be unstable against one.", "The values with spin–orbit coupling rest on a further run, with no atom moved. All the others leave it out. In our tests on six compounds, our DFT code and VASP differed by 0.01 eV per atom on average in the coupling's effect on the formation energy. The states at the Fermi level that it has with the coupling are averaged over about 0.1 eV.", "The hull is built from a list of measured and predicted phases of these elements, in the same method. Most of those were relaxed by a learned potential and then loosely by DFT, which in a few left the potential's cell as it was.", "Our list of phases has no other structure of this formula, so none was compared.", "The relaxed crystal is itself among the listed phases, one from the Materials Project.", "With spin–orbit coupling a gap in r²SCAN is usually too narrow, so it needn't be nearer the real one than the gap without."], "caution": "Some of these results are doubtful; see the notes after them.", "values": {"formation_energy_eV_per_atom": -0.733, "energy_above_hull_meV_per_atom": 0, "cohesive_energy_eV_per_atom": 2.71, "band_gap_eV": 0.15, "gap_is_direct": true, "least_direct_gap_eV": 0.15, "density_g_per_cm3": 5.93, "volume_Å3_per_atom": 27.95, "magnetic_order": "none", "formation_energy_with_spin_orbit_eV_per_atom": -0.749, "band_gap_with_spin_orbit_eV": 0.0, "states_at_fermi_level_with_spin_orbit_per_eV_per_atom": 0.03, "dimensions_of_bonding": 3, "is_polar": false, "nearest_neighbours_Å": {"Ca–Hg": 3.31, "Ca–Sn": 3.31}, "neighbours": {"Ca": "4 Sn at 3.31 Å, 4 Hg at 3.31 Å and 6 Ca at 3.82 Å", "Hg": "8 Ca at 3.31 Å [cube]", "Sn": "8 Ca at 3.31 Å [cube]"}, "shortest_distances_of_other_pairs_Å": {"Hg–Sn": 3.82}, "lowest_mixture_of_other_formulas": [{"formula": "Ca4HgSn2", "space_group": "R-3m", "share_of_atoms": 0.583, "formation_energy_eV_per_atom": -0.739, "structure_is_from": "Alexandria"}, {"formula": "CaHg2", "space_group": "P6/mmm", "share_of_atoms": 0.25, "formation_energy_eV_per_atom": -0.528, "structure_is_from": "the Materials Project"}, {"formula": "CaSn", "space_group": "Cmcm", "share_of_atoms": 0.167, "formation_energy_eV_per_atom": -0.75, "structure_is_from": "the Materials Project"}], "energy_above_that_mixture_meV_per_atom": -45}, "structure": {"cell": {"a": 7.647}, "sites": [["Ca", "8c", 0.25, 0.25, 0.25], ["Hg", "4a", 0, 0, 0], ["Sn", "4b", 0.5, 0.5, 0.5]], "relaxed_in": "r²SCAN", "before_relaxation": {"source": "a calculated one from the Open Quantum Materials Database", "space_group": "Fm-3m", "cell": {"a": 7.657}, "sites": [["Ca", "8c", 0.25, 0.25, 0.25], ["Hg", "4a", 0, 0, 0], ["Sn", "4b", 0.5, 0.5, 0.5]]}}, "notes_on_the_results": {"notes": ["With a gap as narrow as this crystal's, r²SCAN can put the wrong valley lowest, as it does in Ge.", "The formation energy is relative to fcc Ca, solid Hg and grey Sn.", "No moments survive from a start with parallel spins.", "The band gap is direct, at L. The valence bands are as high at a point near k = (0.43, 0.43, 0.43), to within 0.01 eV. Here k is in the reciprocal axes of the conventional cell.", "With spin–orbit coupling any gap is at most 0.02 eV.", "In r²SCAN, a gap as narrow as this crystal's is often half the real one, or less."]}, "run_times": {"relaxation_and_ground_state": ["The learned potential PET-MAD, first guess at the structure, which DFT may not use (4 atoms): 9 s on 4 vCPUs (Intel Xeon).", "Our DFT code, r²SCAN single point, 6 runs (4 atoms): from 6 s (5×5×5 k-mesh, spin-polarised) to 8 s (8×8×8 k-mesh) on 4 vCPUs (Intel Xeon), summing to 40 s.", "Our DFT code, r²SCAN relaxation (4 atoms, 6×6×6 k-mesh, 4 steps): 7 s on 4 vCPUs (Intel Xeon).", "Our DFT code, r²SCAN single point with band energies, 6 runs (4 atoms, 6×6×6 k-mesh): from 6 s (bands at 17 k-points) to 11 s (bands at 47 k-points) on 4 vCPUs (Intel Xeon), summing to 49 s.", "Our DFT code, r²SCAN+SOC single point with band energies (4 atoms, 5×5×5 k-mesh, bands at 10 k-points): 15 s on 4 vCPUs (Intel Xeon).", "Our DFT code, r²SCAN+SOC single point with band energies (4 atoms, 5×5×5 k-mesh, with a search for the band edges over many further k-points): 7 s on 16 vCPUs (Intel Xeon).", "Our DFT code, r²SCAN+SOC single point with density of states (4 atoms, 11×11×11 k-mesh): 19 s on 16 vCPUs (Intel Xeon).", "Together these used 15 vCPU-minutes."]}}